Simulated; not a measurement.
{"formula": "Ti2CO", "space_group": "I4_1/amd", "property": "Bader charges", "method": {"name": "r²SCAN, with Bader's analysis of the density", "program": "our DFT code", "known_error": "In our tests on over 100 crystals, our DFT code's and VASP's mean charges of an element differed by 0.01 e in the median, and by about 0.3 e at most, in perchlorates, where our DFT code's match a calculation with all the electrons."}, "notes": ["A Bader charge is not an oxidation state: in a salt it's usually smaller, and in an alloy it also counts how the atoms share the space.", "Our own script averages the atoms' charges, and gives any maximum of the density on a bond between two like atoms of a non-metal or metalloid to those atoms.", "Electrons between the atoms, as in an electride, count as an atom's unless the density has a maximum there."], "caution": "The crystal's structure or ground state is in some doubt; see the notes after the results.", "values": {"mean_charges_e": {"Ti": 1.74, "C": -2.03, "O": -1.45}, "mean_basin_volumes_Å3": {"Ti": 8.2, "C": 12.6, "O": 10.9}}, "structure": {"origin_choice": 2, "cell": {"a": 4.274, "c": 8.729}, "sites": [["Ti", "8e", 0, 0.25, 0.1105], ["C", "4a", 0, 0.75, 0.125], ["O", "4b", 0, 0.25, 0.375]], "relaxed_in": "r²SCAN", "starting_structure": "a calculated one from the Alexandria database"}, "ground_state": {"method": "r²SCAN", "program": "our DFT code", "energy_above_hull_meV_per_atom": 25, "magnetic_order": "none"}, "notes_on_the_results": {"notes": ["The remaining notes are on the crystal's structure and ground state.", "The crystal lies 25 meV per atom above another structure of this formula, one from our own calculations in space group R-3m."]}, "run_times": {"this_property": ["Our DFT code, r²SCAN single point with Bader charges (8 atoms, 1,024 k-points): 12 s on 4 vCPUs (AMD EPYC)."]}}